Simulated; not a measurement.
{"formula": "ThRh2B2C", "space_group": "I4/mmm", "property": "Seebeck coefficient against doping and temperature", "of": {"carriers": "electrons"}, "method": {"name": "Boltzmann equation at a constant relaxation time, on r²SCAN's bands with spin–orbit coupling", "program": "The DFT code and BoltzTraP2 26.3.1", "known_error": "In our tests on six undoped semimetals at 300 K, it had the wrong sign in four, and missed the measured coefficients by 9 to 177 μV/K. In later tests with the DFT code on ScAs and WSi₂, whose bands overlap by over 1 eV, it had the right signs, and missed their small coefficients by up to 7 μV/K. Our only test on a doped crystal whose bands overlap by over 0.1 eV in r²SCAN was Cu₃SbSe₄, which is really a semiconductor, and there it missed measured coefficients by up to 340 μV/K."}, "notes": ["Each mass is that of one parabolic band with as many electrons and the same conductivity or Seebeck coefficient. Those are of the electrons alone, and count the undoped crystal's own among them.", "The values without an axis are for grains of all orientations side by side.", "While one sign of carrier conducts, the coefficient depends on how the relaxation time changes with energy, and not on its length. The second set of values has scattering in proportion to the density of states, which in doped crystals missed measurements by more, nearly always falling short, and sometimes had the wrong sign. Among undoped semimetals it had the measured sign in CoSi, NbP, NbAs, TaAs and ScAs, but on r²SCAN's bands not in Fe₂VAl.", "Doping only moves the Fermi level in the static crystal's bands, which is crude at 10²¹ per cm³. Phonon drag and polarons are left out, and whether the crystal can be so doped or so heated isn't calculated."], "caution": "Some of these results are doubtful; see the notes after them.", "structure": {"cell": {"a": 3.867, "c": 10.208}, "sites": [["Th", "2a", 0, 0, 0], ["Rh", "4d", 0, 0.5, 0.25], ["B", "4e", 0, 0, 0.3515], ["C", "2b", 0, 0, 0.5]], "relaxed_in": "r²SCAN", "starting_structure": "a calculated one from the Open Quantum Materials Database"}, "values": {"net_doping_per_cm3": [1e+18, 1e+19, 1e+20, 1e+21], "seebeck_coefficient_microvolt_per_K": {"300 K": [1, 1, 1, -3], "600 K": [-1, -1, -1, -3], "900 K": [-3, -3, -3, -3]}, "seebeck_coefficient_with_scattering_by_density_of_states_microvolt_per_K": {"300 K": [3, 3, 3, 2], "600 K": [3, 3, 3, 4], "900 K": [3, 3, 3, 6]}, "seebeck_coefficient_by_axis_microvolt_per_K": {"a": {"300 K": [4, 4, 4, -2], "600 K": [2, 2, 2, -1], "900 K": [2, 2, 2, 0]}, "c": {"300 K": [-3, -3, -3, -3], "600 K": [-7, -7, -7, -5], "900 K": [-10, -10, -9, -7]}}, "conductivity_over_relaxation_time_1e18_per_ohm_m_s": {"300 K": [380, 380, 380, 380], "600 K": [380, 380, 380, 390], "900 K": [390, 390, 390, 390]}, "conductivity_over_relaxation_time_by_axis_1e18_per_ohm_m_s": {"a": {"300 K": [340, 340, 340, 340], "600 K": [350, 350, 340, 340], "900 K": [350, 350, 350, 350]}, "c": {"300 K": [460, 460, 470, 480], "600 K": [460, 460, 460, 480], "900 K": [460, 460, 460, 470]}}, "undoped_seebeck_coefficient_microvolt_per_K": {"300 K": 1, "600 K": -1, "900 K": -3}, "undoped_seebeck_coefficient_with_scattering_by_density_of_states_microvolt_per_K": {"300 K": 3, "600 K": 3, "900 K": 3}, "undoped_seebeck_coefficient_by_axis_microvolt_per_K": {"a": {"300 K": 4, "600 K": 2, "900 K": 2}, "c": {"300 K": -3, "600 K": -7, "900 K": -10}}, "undoped_conductivity_over_relaxation_time_1e18_per_ohm_m_s": {"300 K": 380, "600 K": 380, "900 K": 390}, "undoped_conductivity_over_relaxation_time_by_axis_1e18_per_ohm_m_s": {"a": {"300 K": 340, "600 K": 350, "900 K": 350}, "c": {"300 K": 460, "600 K": 460, "900 K": 460}}, "undoped_carriers_of_each_sign_per_cm3": {"300 K": 3.1e+21, "600 K": 3.1e+21, "900 K": 3.1e+21}, "fermi_level_above_the_conduction_band_bottom_eV": {"300 K": [0.85, 0.85, 0.86, 0.92], "600 K": [0.85, 0.85, 0.86, 0.92], "900 K": [0.85, 0.85, 0.85, 0.92]}, "conductivity_mass_in_electron_masses": {"300 K": [0.49, 0.49, 0.5, 0.52], "600 K": [0.5, 0.5, 0.5, 0.52], "900 K": [0.5, 0.5, 0.51, 0.53]}, "seebeck_mass_in_electron_masses": {"300 K": [0.78, 0.78, 0.79, 0.81], "600 K": [0.78, 0.78, 0.78, 0.81], "900 K": [0.79, 0.79, 0.79, 0.82]}, "highest_power_factor_over_relaxation_time_1e10_W_per_m_K2_s": {"300 K": 0.27, "600 K": 0.37, "900 K": 0.35}, "doping_at_that_power_factor_per_cm3": {"300 K": 1e+21, "600 K": 1e+21, "900 K": 1e+21}, "seebeck_coefficient_at_that_power_factor_microvolt_per_K": {"300 K": -3, "600 K": -3, "900 K": -3}, "overlap_of_these_bands_eV": 1.83}, "ground_state": {"method": "r²SCAN", "program": "dft", "energy_above_hull_meV_per_atom": 0, "magnetic_order": "none"}, "notes_on_the_results": {"notes": ["The undoped crystal's own electrons and holes change the coefficient by 10 μV/K or more up to 10²¹ per cm³ at 300 K, up to 10²¹ at 600 K and up to 10²¹ at 900 K, and the second set's often at heavier doping and lower temperature too. Those values, of which some even have their sign reversed, hang on the overlap, and on giving electrons and holes the same relaxation time. r²SCAN can close a real gap.", "The bands have an overlap of 1.83 eV, against an overlap of 1.80 eV without spin–orbit coupling. A narrow gap or an overlap can change much with the method, and these results with it. r²SCAN puts empty f bands too low and filled ones too high, so these results would be unreliable if the narrow f bands of Th lay near a band edge, which this calculation doesn't tell.", "Within 0.3 eV of their bottom, the conduction bands have minima at a point near k = (0.41, 0.41, 0) (4 valleys) and at a point near k = (0.06, 0.06, 0) (one valley, 0.27 eV higher). Here k is in the reciprocal axes of the conventional cell. Valleys with a barrier of under 15 meV between them count as one.", "BoltzTraP2 interpolated the bands from 821 k-points that symmetry leaves distinct, and misses further points in and around the overlap by about 7 meV.", "If the real crystal has a gap, even HSE06 may leave it too narrow or closed, since the structure was relaxed without one, which can move the bonds that set it.", "The undoped values hang on the overlap, and the coefficient above all on the assumption that electrons and holes have the same relaxation time. At 600 and 900 K the two sets disagree even in its sign, so the bands alone don't settle it.", "The highest power factor is sought among the dopings of 10¹⁷ to 10²¹ per cm³ that give the coefficient the carriers' own sign, and leave the Fermi level within 0.5 eV of the overlap. At 300, 600 and 900 K it is still rising at one of those limits. At 300, 600 and 900 K its coefficient is under 100 μV/K in size, so the carriers' own conduction of heat would leave a poor thermoelectric."]}, "run_times": {"this_property": ["r²SCAN+SOC single point with band energies, 4 runs (6 atoms, 800 k-points): from 11 s (bands at 60 k-points) to 17 s (bands at 262 k-points) on 16 vCPUs (AMD EPYC), summing to 62 s.", "BoltzTraP2, band interpolation and Boltzmann transport (6 atoms, 10 bands, 821 irreducible k-points): 46 s on 4 vCPUs (Intel Xeon).", "BoltzTraP2, band interpolation and search for valleys (6 atoms, 10 bands, 821 irreducible k-points): 35 s on 4 vCPUs (Intel Xeon).", "Together these used 22 vCPU-minutes."]}}